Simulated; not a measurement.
{"formula": "WMoF6", "space_group": "R-3", "property": "relaxed structure and formation energy", "method": {"name": "r²SCAN+U (U = 3 eV on W and 2.7 eV on Mo)", "program": "dft", "known_error": "On oxides and halides with a U in our tests, it missed measured formation enthalpies by 0.03 eV per atom and volumes by 1% on average. Its competing phases and elements may have used any of our builds. Put on one zero, their energies agreed within 0.13 meV per atom in nine of ten, but about one magnetic run in fifty ended in another state."}, "notes": ["The values with spin–orbit coupling rest on a further run, with no atom moved and the spins started along c. All the others leave it out.", "The hull is built from a list of measured and predicted phases of these elements, in the same method. Most of those were relaxed by a learned potential and then loosely by DFT, which in a few left the potential's cell as it was.", "The energies of the metals with a U, and of O₂, F₂ and Cl₂, each have a shift that is fitted to measured formation enthalpies.", "In our tests on fluorides of Cr and Co, the method favoured the metal's higher valence by about 0.2 eV per metal atom, which bears on the energy above the hull.", "The formation energy is relative to W's fitted energy, Mo's fitted energy and F₂'s fitted energy.", "The formation energy isn't corrected for spin–orbit coupling.", "The gap in r²SCAN+U may be too narrow, but a U on Mo or W can also open a gap in a crystal that is really a metal.", "The magnetic orders were compared without spin–orbit coupling, which is strong on W, and can change which is lowest.", "r²SCAN+U can choose the wrong magnetic order, or give one to a crystal that really has none."], "structure": {"cell": {"a": 5.159, "c": 14.804}, "sites": [["W", "3a", 0, 0, 0], ["Mo", "3b", 0, 0, 0.5], ["F", "18f", -0.0006, 0.3571, 0.2493]], "relaxed_in": "r²SCAN+U (U = 3 eV on W and 2.7 eV on Mo)", "before_relaxation": {"source": "a calculated one from the Alexandria database", "space_group": "R-3", "cell": {"a": 5.433, "c": 14.814}, "sites": [["W", "3a", 0, 0, 0], ["Mo", "3b", 0, 0, 0.5], ["F", "18f", 0.0014, 0.3734, 0.2497]]}}, "values": {"formation_energy_eV_per_atom": -2.645, "energy_above_hull_meV_per_atom": 0, "band_gap_eV": 3.81, "gap_is_direct": false, "least_direct_gap_eV": 4.09, "density_g_per_cm3": 5.75, "volume_Å3_per_atom": 14.22, "magnetic_order": "ferrimagnetic", "kind_of_order_is_decided_in_this_method": true, "net_moment_μB_per_formula_unit": 0.0, "band_gap_with_spin_orbit_eV": 3.63, "dimensions_of_bonding": 3, "is_polar": false, "nearest_neighbours_Å": {"Mo–F": 2.06, "W–F": 2.07}, "neighbours": {"W": "6 F at 2.07 Å [WF₆ octahedron]", "Mo": "6 F at 2.06 Å [MoF₆ octahedron]", "F": "1 Mo at 2.06 Å and 1 W at 2.07 Å (Mo–F–W 138°)"}, "shortest_distances_of_other_pairs_Å": {"W–Mo": 3.87}, "lowest_mixture_of_other_formulas": [{"formula": "MoF3", "space_group": "R-3c", "share_of_atoms": 0.5, "formation_energy_eV_per_atom": -2.795, "structure_is_from": "the Materials Project"}, {"formula": "WF3", "space_group": "R-3c", "share_of_atoms": 0.5, "formation_energy_eV_per_atom": -2.493, "structure_is_from": "our own calculations"}], "energy_above_that_mixture_meV_per_atom": -1}, "notes_on_the_results": {"notes": ["DFT reaches this structure both by itself and after a learned potential has taken the relaxation's first steps. No distortion of lower symmetry was looked for, except any that an order of spins or orbitals brings, so the crystal may be unstable against one.", "Through its 6 F, W shares corners with 6 Mo. Through its 6 F, Mo shares corners with 6 W.", "No other structure of this formula was found to lie lower.", "Occupations of the d shells' natural orbitals, out of 1 for each spin, with U = 2.7 eV on Mo and 3 eV on W: W, majority 0.99 × 2, 0.98, 0.21 × 2 and minority 0.19 × 2, 0.09, 0.08 × 2; Mo, majority 0.98 × 3, 0.21 × 2 and minority 0.20 × 2, 0.10, 0.08 × 2.", "The band gap runs from the top of the valence bands at the zone-boundary point k = (0, 0, 1.5) in the spin of the positive moments to the bottom of the conduction bands at the zone-boundary point k = (0, 0.5, 1) in the other. The least direct gap within one spin lies at a point near k = (0.28, −0.27, 0.58). Here k is in the reciprocal axes of the conventional cell."]}, "run_times": {"relaxation_and_ground_state": ["The learned potential PET-MAD, first guess at the structure, which DFT may not use (8 atoms): 14 s on 4 vCPUs (AMD EPYC).", "r²SCAN+U single point, 9 runs (spin-polarised): from 4 s (8 atoms, 98 k-points, light settings) to 14 s (8 atoms, 432 k-points) on 4 vCPUs (AMD EPYC), summing to 69 s.", "r²SCAN+U single point, 5 runs (spin-polarised, light settings): from 6 s (16 atoms, 54 k-points) to 10 s (32 atoms, 32 k-points) on 16 vCPUs, summing to 39 s.", "r²SCAN+U relaxation, 4 runs (8 atoms, spin-polarised): from 9 s (98 k-points, 2 steps) to 15 s (4×4×4 k-mesh, 9 steps) on 4 vCPUs (AMD EPYC), summing to 51 s.", "r²SCAN+U relaxation (16 atoms, 48 k-points, spin-polarised, 6 steps): 12 s on 16 vCPUs (AMD EPYC).", "r²SCAN+U single point, 2 runs (8 atoms, 98 k-points, light settings): 7 to 13 s each on 4 vCPUs (AMD EPYC).", "r²SCAN+U single point with band energies, 2 runs (8 atoms, 7×7×7 k-mesh, spin-polarised): 6 s (bands at 47 k-points) and 7 s (bands at 92 k-points) on 16 vCPUs (AMD EPYC).", "r²SCAN+U single point with band energies, 2 runs (8 atoms, spin-polarised): 8 s (4×4×4 k-mesh, bands at 13 k-points) and 12 s (7×7×7 k-mesh, bands at 15 k-points) on 4 vCPUs (AMD EPYC).", "r²SCAN+U+SOC single point with band energies (8 atoms, 4×4×4 k-mesh, bands at 13 k-points): 28 s on 4 vCPUs (AMD EPYC).", "r²SCAN+U+SOC single point with band energies (8 atoms, 4×4×4 k-mesh, with a search for the band edges over many further k-points): 33 s on 16 vCPUs (AMD EPYC).", "Together these used 39 vCPU-minutes."]}}